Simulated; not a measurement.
{"formula": "CsPtUSe3", "space_group": "Cmcm", "property": "Bader charges", "method": {"name": "r²SCAN+rVV10, with Bader's analysis of the density", "program": "our DFT code", "known_error": "In our tests on over 100 crystals, our DFT code's and VASP's mean charges of an element differed by 0.01 e in the median, and by about 0.3 e at most, in perchlorates, where our DFT code's match a calculation with all the electrons."}, "notes": ["Sites are numbered by element in the order of the structure's list, and are given only where an element's atoms differ by 0.05 e or more.", "A Bader charge is not an oxidation state: in a salt it's usually smaller, and in an alloy it also counts how the atoms share the space.", "Our own script averages the atoms' charges, and gives any maximum of the density on a bond between two like atoms of a non-metal or metalloid to those atoms.", "Electrons between the atoms, as in an electride, count as an atom's unless the density has a maximum there.", "The values leave out spin–orbit coupling.", "The remaining notes are on the crystal's structure and ground state.", "A partly filled 5f shell has several states in r²SCAN, and a calculation can end in one that is up to 0.1 eV per atom above the lowest, with another gap and another ranking of the magnetic orders.", "The ground state's moments on uranium are the spins alone, without the orbital moments that spin–orbit coupling brings. The real moments on uranium, and their order, may be quite different, or they may vanish.", "r²SCAN puts the filled 5f levels of uranium too high and the empty ones too low, which can close a gap.", "r²SCAN+rVV10 can give a metal moments that are too large, or that the real one lacks, and can choose the wrong order."], "caution": "The crystal's structure or ground state is in some doubt; see the notes after the results.", "values": {"mean_charges_e": {"Cs": 0.79, "Pt": -0.36, "U": 1.9, "Se": -0.78}, "charges_of_unlike_sites_e": {"Se1": -0.59, "Se2": -0.87}, "mean_basin_volumes_Å3": {"Cs": 35.5, "Pt": 22.9, "U": 19.5, "Se": 30.4}}, "structure": {"cell": {"a": 3.985, "b": 16.103, "c": 10.542}, "sites": [["Cs", "4c", 0, 0.2542, 0.25], ["Pt", "4c", 0, 0.5322, 0.25], ["U", "4a", 0, 0, 0], ["Se", "4c", 0, 0.9391, 0.25], ["Se", "8f", 0, 0.378, 0.5511]], "relaxed_in": "r²SCAN+rVV10", "starting_structure": "a calculated one from the Alexandria database"}, "ground_state": {"method": "r²SCAN+rVV10", "program": "our DFT code", "energy_above_hull_meV_per_atom": 28, "magnetic_order": "antiferromagnetic", "kind_of_order_is_decided_in_this_method": false}, "notes_on_the_results": {"notes": ["The remaining notes are on the crystal's structure and ground state.", "The magnetic order is undecided, since the lowest states are too close to rank with confidence."]}, "run_times": {"this_property": ["Our DFT code, r²SCAN+rVV10 single point with Bader charges (24 atoms, 160 k-points, spin-polarised): 2.4 min on 16 vCPUs (AMD EPYC)."]}}